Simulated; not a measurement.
{"formula": "Na3Li2TcO6", "space_group": "C2/m", "property": "spin–orbit splittings at the band edges", "method": {"name": "r²SCAN with spin–orbit coupling", "program": "dft", "known_error": "In our tests on 11 semiconductors with no atom heavier than tellurium, r²SCAN's split-off energies were typically 5% under the measured ones (in Carrier and Wei, arXiv:cond-mat/0403409), while its gaps are usually too narrow, and its spin splittings have had only one test against measurement (Sakano et al., arXiv:1205.3005)."}, "notes": ["The bands, and so the gap, were made self-consistent with spin–orbit coupling, with no atom moved.", "The crystal has an inversion, which with time reversal keeps every level twofold, so no band's spins are split.", "Coordinates of k are in the reciprocal axes of the conventional cell.", "The remaining notes are on the crystal's structure and ground state.", "The gap in r²SCAN is typically 20 to 30% too narrow, by our tests."], "values": {"r²SCAN_gap_without_the_coupling_eV": 1.74, "r²SCAN_gap_with_the_coupling_eV": 1.73, "valence_top_at": "near k = (0.33, 1, −0.08)", "conduction_bottom_at": "Γ", "valence_spin_splitting_meV": 0, "valence_spin_splitting_coefficient_α_eV_Å": 0, "conduction_spin_splitting_meV": 0, "conduction_spin_splitting_coefficient_α_eV_Å": 0}, "structure": {"cell": {"a": 5.226, "b": 9.051, "c": 5.495, "beta": 108.38}, "sites": [["Na", "2a", 0, 0, 0], ["Na", "4g", 0, 0.3224, 0], ["Li", "4h", 0, 0.1669, 0.5], ["Tc", "2d", 0, 0.5, 0.5], ["O", "4i", 0.2738, 0, 0.7062], ["O", "8j", 0.218, 0.3511, 0.7048]], "relaxed_in": "r²SCAN", "starting_structure": "a calculated one from the Alexandria database"}, "ground_state": {"method": "r²SCAN", "program": "dft", "energy_above_hull_meV_per_atom": 12, "magnetic_order": "none"}, "notes_on_the_results": {"notes": ["Without the coupling, neither edge is a threefold level that lies clear of the other bands, so no split-off energy is given."]}, "run_times": {"this_property": ["r²SCAN+SOC single point with band energies (12 atoms, 84 k-points, with a search for the band edges over many further k-points): 13 s on 16 vCPUs (Intel Xeon)."]}}